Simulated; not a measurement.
{"formula": "SrIn2Ge2", "space_group": "P-3m1", "property": "relaxed structure and formation energy", "method": {"name": "r²SCAN", "program": "dft", "known_error": "On alloys and other crystals with few anions or none in our tests, it missed measured formation enthalpies by 0.05 eV per atom and volumes by 1.5% on average. Its competing phases and elements may have used one too. Put on one zero, their energies agreed within 0.13 meV per atom in nine of ten, but about one magnetic run in fifty ended in another state."}, "notes": ["A learned potential took the relaxation's first steps, and DFT finished it. No distortion of lower symmetry was looked for, except any that an order of spins or orbitals brings, so the crystal may be unstable against one.", "The hull is built from a list of measured and predicted phases of these elements, in the same method. Most of those were relaxed by a learned potential and then loosely by DFT, which in a few left the potential's cell as it was.", "The states at the Fermi level are averaged over about 0.1 eV.", "Our list of phases has no other structure of this formula, so none was compared."], "values": {"formation_energy_eV_per_atom": -0.412, "energy_above_hull_meV_per_atom": 0, "cohesive_energy_eV_per_atom": 3.28, "band_gap_eV": 0.0, "states_at_fermi_level_per_eV_per_atom": 0.07, "unenhanced_sommerfeld_coefficient_mJ_per_K2_per_mol_of_atoms": 0.17, "density_g_per_cm3": 5.74, "volume_Å3_per_atom": 26.74, "magnetic_order": "none", "dimensions_of_bonding": 3, "is_polar": false, "nearest_neighbours_Å": {"In–Ge": 2.73, "Sr–Ge": 3.24}, "neighbours": {"Sr": "6 Ge at 3.24 Å and 6 In at 3.80 Å", "In": "4 Ge (3 at 2.73 and 1 at 2.92 Å), 3 In at 3.33 Å and 3 Sr at 3.80 Å", "Ge": "4 In (3 at 2.73 and 1 at 2.92 Å) and 3 Sr at 3.24 Å"}, "lowest_mixture_of_other_formulas": [{"formula": "SrIn4", "space_group": "I4/mmm", "share_of_atoms": 0.5, "formation_energy_eV_per_atom": -0.407, "structure_is_from": "the Materials Project"}, {"formula": "SrGe2", "space_group": "P-3m1", "share_of_atoms": 0.3, "formation_energy_eV_per_atom": -0.572, "structure_is_from": "the Materials Project"}, {"formula": "Ge", "share_of_atoms": 0.2}], "energy_above_that_mixture_meV_per_atom": -37}, "structure": {"cell": {"a": 4.497, "c": 7.634}, "sites": [["Sr", "1a", 0, 0, 0], ["In", "2d", "1/3", "2/3", 0.3637], ["Ge", "2d", "1/3", "2/3", 0.7466]], "relaxed_in": "r²SCAN", "before_relaxation": {"source": "a calculated one from the Alexandria database", "space_group": "P-3m1", "cell": {"a": 4.553, "c": 7.622}, "sites": [["Sr", "1a", 0, 0, 0], ["In", "2d", "1/3", "2/3", 0.3625], ["Ge", "2d", "1/3", "2/3", 0.7502]]}}, "notes_on_the_results": {"notes": ["The formation energy is relative to fcc Sr (ferromagnetic in r²SCAN, unlike the real metal; the moments lower it by about 8 meV per atom), tetragonal In and diamond Ge.", "The relaxed crystal is itself among the listed phases, one built by analogy with a form of SrAl₂Ge₂.", "No moments survive from a start with parallel spins.", "Its electrons could fill whole bands, but these overlap the next by at least 0.79 eV."]}, "run_times": {"relaxation_and_ground_state": ["The learned potential PET-MAD, first guess at the structure, which DFT may not use (5 atoms): 12 s on 4 vCPUs (Intel Xeon).", "r²SCAN single point, 4 runs (5 atoms): from 8 s (75 k-points, spin-polarised) to 17 s (847 k-points) on 4 vCPUs (AMD EPYC), summing to 46 s.", "r²SCAN relaxation (5 atoms, 320 k-points, 5 steps): 13 s on 4 vCPUs (AMD EPYC).", "r²SCAN single point with band energies (5 atoms, 375 k-points, bands at 202 k-points): 20 s on 4 vCPUs (AMD EPYC).", "Together these used 6.1 vCPU-minutes."]}}